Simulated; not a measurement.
{"formula": "Sr2Zn3Ga4Al", "space_group": "P-4m2", "property": "Bader charges", "method": {"name": "r²SCAN, with Bader's analysis of the density", "program": "our DFT code", "known_error": "In our tests on over 100 crystals, our DFT code's and VASP's mean charges of an element differed by 0.01 e in the median, and by about 0.3 e at most, in perchlorates, where our DFT code's match a calculation with all the electrons."}, "notes": ["Sites are numbered by element in the order of the structure's list, and are given only where an element's atoms differ by 0.05 e or more.", "A Bader charge is not an oxidation state: in a salt it's usually smaller, and in an alloy it also counts how the atoms share the space.", "Our own script averages the atoms' charges, and gives any maximum of the density on a bond between two like atoms of a non-metal or metalloid to those atoms.", "Electrons between the atoms, as in an electride, count as an atom's unless the density has a maximum there."], "values": {"mean_charges_e": {"Sr": 1.35, "Zn": -0.3, "Ga": -0.7, "Al": 1.01}, "charges_of_unlike_sites_e": {"Zn1": -0.19, "Zn2": -0.36, "Ga1": -0.29, "Ga2": -0.28, "Ga3": -1.12}, "mean_basin_volumes_Å3": {"Sr": 19.0, "Zn": 19.1, "Ga": 23.4, "Al": 13.9}}, "structure": {"cell": {"a": 4.285, "c": 11.049}, "sites": [["Sr", "2g", 0, 0.5, 0.2534], ["Zn", "1a", 0, 0, 0], ["Zn", "2g", 0, 0.5, 0.6331], ["Ga", "1c", 0.5, 0.5, 0.5], ["Ga", "1d", 0, 0, 0.5], ["Ga", "2g", 0, 0.5, 0.8629], ["Al", "1b", 0.5, 0.5, 0]], "relaxed_in": "r²SCAN", "starting_structure": "a calculated one from the Alexandria database"}, "ground_state": {"method": "r²SCAN", "program": "our DFT code", "energy_above_hull_meV_per_atom": 11, "magnetic_order": "none"}, "run_times": {"this_property": ["Our DFT code, r²SCAN single point with Bader charges (10 atoms, 432 k-points): 32 s on 4 vCPUs (AMD EPYC)."]}}